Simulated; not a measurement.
{"film": "amorphous Ga–Zn oxide (Ga:Zn = 2:1)", "defect": "one added H", "method": "Plane-wave PAW DFT in VASP 6.6.1, with the potentials In_d, Ga_d_GW, Zn, O and H, at 450 eV, in a periodic amorphous cell of about 72 metal atoms, made self-consistent at the one k-point (¼, ¼, ¼). Each run begins with a rough one in PBEsol, which in a charged cell gives a BRMIX warning, as it starts from neutral atoms. Every run is a single point at a structure that r²SCAN relaxed in our DFT code, in a cell that a learned potential had quenched. A defect's structure is a minimum from a search about one site. It needn't be the lowest there, nor its charge the stable one. The cell has one defect for about 100 O, and a uniform background cancels any charge. Its O are matched to the perfect film's by the least movement, which also names any vacant site, and a distance from the defect is from the nearest of that site and its H. r²SCAN and LAK are meta-GGAs, and HSE06 is a screened hybrid. A quadrupole coupling, as NMR sees it, is C_Q = eQV_zz/h, where V_zz is the largest principal value in size of the electric field gradient at the nucleus, with the atoms at rest and no spin. η is that tensor's asymmetry, from 0 to 1, and near 1 the sign of C_Q means little. Q is 2.85783 for ²H, −25.58 for ¹⁷O, 772 for ¹¹⁵In, 107 for ⁷¹Ga and 122 for ⁶⁷Zn, in mb (Pyykkö, Mol. Phys. 116, 1328, 2018), the last good to 8%. The cores are frozen, so their polarisation is left out. The atoms described are any H, any hydroxyl's O, the nearest metal to any H on metal and, where electrons are trapped, the nearby metal or pair of metals whose spheres gain most s electrons in r²SCAN. Beside an H, those must also match the metals that hold the electrons in our DFT code. If that leaves no O or no metal, the most changed one is added, which is that within 4 Å whose 1s level the defect moves most, up or down. In, Ga and Zn count as bonded to O within 2.65, 2.35 and 2.5 Å, and to H within 2.45, 2.2 and 2.25, and H to O within 1.3.", "film's_making": "The film is modelled by 8 cubic, periodic and stoichiometric cells of 168 atoms, with no surface and no hydrogen of their own. A learned potential cooled each from a melt, at 10 K/ps from 1,900 to 700 K, at no pressure. r²SCAN relaxed the cells to zero pressure, though a cube keeps a shear stress of about 1 GPa, and aged them: it put a vacancy (neutral, and +2) or a proton at each O, or a hydride beside each metal atom, relaxed, undid that and relaxed again, and kept any form that was over 0.04 eV lower with no O–O or metal–metal bond. A wider search can still find lower ones. A sputtered or ALD film isn't made so, and its structure may differ.", "known_errors": "Against PySCF's r²SCAN with all electrons in 11 small molecules, the gradients at In, Ga and Zn were on average 10 to 12% too small with the usual potentials, and 2 to 4% with semicore ones, which free the next s and p shells. With either they were about 4% too small at O, and 3% too large at H. In four cells of amorphous InGaZnO₄, semicore potentials raised In's by 10%, Ga's by 9% and Zn's by 4%. No value here is corrected for that. In five defects' cells with the usual potentials, a cutoff of 600 eV or four k-points moved an element's in r²SCAN by under 1% on average. No larger cell was tried, and no second code has repeated a film.", "lab_check": "Against seven measured couplings of Zn, Ga and O in crystalline oxides and hydroxides, r²SCAN's median miss was 20%, which misses our bar of 15%, LAK's 20% and HSE06's 18%. r²SCAN's were 20 to 26% too small at three Ga, 43% at the one Zn, and up to 17% too large at three O. With semicore potentials, which we tried afterwards, its median miss was 18%. We found none at In or H, or in a film.", "series": "Quadrupole couplings: added H atoms in amorphous Ga–Zn oxide (Ga:Zn = 2:1)", "cell": {"name": "cell 2, site 156", "atoms_with_no_defect": "Ga48 Zn24 O96", "side_Å": 12.77, "film's_density_g/cm³": 5.08}, "charge": "−1", "hydrogen_is": "H on metal", "atoms_within_4_Å_of_the_defect_or_described_below,_by_their_numbers_in_this_cell,_xyz_in_Å": "H 168: 0.00 0.00 0.00; Ga 12: 1.31 0.83 0.29; Ga 44: -1.81 0.44 -0.02; O 79: -1.12 2.13 -0.27; O 146: -1.81 -0.63 1.51; O 125: 2.38 -0.64 -0.18; O 139: -0.02 -2.58 0.15; Ga 5: 1.35 -2.01 -0.93; Zn 60: -0.24 -1.82 1.94; O 96: -2.28 -0.90 -1.30; O 165: 1.24 -0.69 2.48; O 156: 0.44 -1.46 -2.46; O 99: 1.88 1.81 -1.28; O 116: 1.54 2.28 1.37; Zn 56: 0.53 1.65 -2.69; Ga 37: -1.41 -1.94 -2.66; O 131: -1.36 1.51 -3.00; O 134: -3.52 1.31 -0.72; Ga 31: -2.30 2.54 -1.74; Ga 9: -3.18 -1.87 1.51", "about_this_form": ["This form came from a search for H on metal, which usually isn't the lowest at this charge: in r²SCAN a hydroxyl beside a metal–metal bond is often lower."], "nuclei": [{"nucleus": "²H of atom 168", "is": "an H on metal", "neighbours_(and_how_many_O_each_metal_has)": "Ga at 1.58 Å (3 O), Ga at 1.86 Å (4 O); nearest O at 2.42 and 2.44 Å", "C_Q_MHz": {"r²SCAN": 0.085, "LAK": 0.088, "HSE06": 0.087}, "η": {"r²SCAN": 0.25, "LAK": 0.26, "HSE06": 0.24}}, {"nucleus": "¹⁷O of atom 99", "is": "the most changed O within 4 Å", "neighbours_(and_how_many_O_each_metal_has)": "Ga at 1.90 Å (4 O), Ga at 1.94 Å (3 O), Zn at 1.97 Å (4 O), Zn at 2.12 Å (4 O)", "from_the_defect_Å": 2.9, "in_the_perfect_film": "Ga at 1.86 Å (4 O), Ga at 1.93 Å (4 O), Zn at 2.05 Å (5 O), Zn at 2.06 Å (4 O)", "moved_from_there_Å": 0.25, "in_the_perfect_film_in_r²SCAN": {"C_Q_MHz": -2.5, "η": 0.98}, "C_Q_MHz": {"r²SCAN": 3.01, "LAK": 2.86, "HSE06": 3.06}, "η": {"r²SCAN": 0.95, "LAK": 0.98, "HSE06": 0.99}}, {"nucleus": "⁷¹Ga of atom 12", "is": "the nearest metal to an H on metal", "neighbours": "O at 1.82, 1.88 and 1.94 Å; H at 1.58 Å; nearest metal Zn at 2.88 Å", "from_the_defect_Å": 1.58, "in_the_perfect_film": "O at 1.82, 1.82, 1.85 and 1.93 Å; nearest metal Zn at 2.81 Å", "moved_from_there_Å": 0.17, "in_the_perfect_film_in_r²SCAN": {"C_Q_MHz": 23.1, "η": 0.85}, "C_Q_MHz": {"r²SCAN": 26.9, "LAK": 27.0, "HSE06": 27.6}, "η": {"r²SCAN": 0.92, "LAK": 0.93, "HSE06": 0.94}}], "other_atoms_within_4_Å": {"columns": "the atom (and its neighbours), its distance from the defect in Å, C_Q in MHz in the perfect film in r²SCAN, the same here in r²SCAN, LAK and HSE06, and η here in r²SCAN", "rows": ["Ga 44 (4 O and 1 H, was 4 O) 1.86 16.3 26.7 26.9 27.9 1.00", "O 79 (Ga2Zn) 2.42 4.27 3.72 3.52 3.87 0.95", "O 146 (Ga2Zn) 2.44 4.84 4.88 4.68 4.99 0.76", "O 125 (Ga3) 2.47 6.30 5.54 5.22 5.74 0.45", "O 139 (Ga2Zn) 2.59 5.12 5.37 5.05 5.54 0.78", "Ga 5 (4 O) 2.59 -14.6 -13.3 -13.2 -13.9 0.37", "Zn 60 (4 O) 2.67 18.3 15.6 15.9 15.7 0.58", "O 96 (Ga3) 2.78 6.08 5.92 5.60 6.10 0.27", "O 165 (Ga2Zn) 2.86 2.95 3.05 2.91 3.14 0.04", "O 156 (Ga3) 2.90 3.67 3.66 3.42 3.77 0.75", "O 116 (Ga2Zn) 3.07 5.38 5.45 5.15 5.62 0.89", "Zn 56 (4 O, was 5 O) 3.20 -15.4 -20.2 -20.4 -21.0 0.36", "Ga 37 (5 O) 3.58 13.7 15.8 15.9 16.2 0.71", "O 131 (Ga2Zn) 3.62 6.26 5.99 5.69 6.12 0.35", "O 134 (Ga4, was Ga2) 3.82 4.55 3.32 3.16 3.43 0.59", "Ga 31 (5 O, was 4 O) 3.84 22.3 -10.6 -10.5 -10.9 0.87", "Ga 9 (4 O) 3.99 -13.8 -13.8 -13.9 -14.5 0.50"]}, "run_times": ["r²SCAN ground state, with core levels and field gradients, in VASP, 2 runs (168 to 169 atoms): 451 to 556 s each on 16 vCPUs (Intel Xeon).", "LAK ground state, with core levels and field gradients, in VASP (169 atoms): 543 s on 16 vCPUs (Intel Xeon).", "HSE06 ground state, with core levels and field gradients, in VASP (169 atoms): 2,824 s on 16 vCPUs (Intel Xeon)."]}